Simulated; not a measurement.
{"formula": "Ba2HgS5", "space_group": "Pnma", "property": "relaxed structure and ground state", "method": {"name": "LDA", "program": "dft", "in_general": "The crystal is relaxed with density functional theory in a plane-wave PAW code, using LDA, the local density approximation, with spin. DFT starts from a learned potential's guess (PET-MAD or PET-OMat) where that lies near the starting structure, and from the starting structure too where the guess goes far. A few collinear magnetic orders are tried wherever a moment survives, and the relaxation keeps the starting symmetry unless such an order lowers it. All this is at 0 K, for perfectly ordered crystals, without zero-point energy, spin–orbit coupling, a Hubbard U or long-range dispersion forces.", "caveats": ["Its PAW files were made for PBE, and in tests two programs' LDA formation energies typically differed by 0.01 eV per atom, and by 0.02 in oxides."]}, "values": {"volume_Å3_per_atom": 25.62, "density_g_per_cm3": 5.15, "formation_energy_eV_per_atom": -1.237, "band_gap_eV": 1.55, "least_direct_gap_eV": 1.55, "magnetic_order": "none"}, "structure": {"cell": {"a": 11.964, "b": 8.407, "c": 8.15}, "sites": [["Ba", "8d", 0.1867, 0.0065, 0.144], ["Hg", "4c", 0.4913, 0.25, 0.9882], ["S", "4c", 0.1795, 0.25, 0.4438], ["S", "4c", 0.3039, 0.25, 0.9113], ["S", "4c", 0.4731, 0.25, 0.4328], ["S", "8d", 0.0684, 0.5464, 0.8021]], "relaxed_in": "LDA", "starting_structure": "a measured one from the Crystallography Open Database", "before_relaxation": {"space_group": "Pnma", "cell": {"a": 12.19, "b": 8.677, "c": 8.371}, "sites": [["Ba", "8d", 0.1895, 0.0067, 0.1435], ["Hg", "4c", 0.491, 0.25, 0.9878], ["S", "4c", 0.177, 0.25, 0.4436], ["S", "4c", 0.3062, 0.25, 0.9091], ["S", "4c", 0.4736, 0.25, 0.4327], ["S", "8d", 0.0674, 0.5513, 0.8046]]}}, "measured": ["Measured at an unlisted temperature: a = 12.190 Å, b = 8.677 Å and c = 8.371 Å (Islam et al., Inorganic Chemistry, 2014; COD 4338118). The relaxed volume is 7.4% smaller. In the measured cell, the relaxed fractional coordinates put every atom within 0.05 Å of its measured place."], "notes_on_the_results": {"notes": ["Relaxed Ba₂HgS₅: space group Pnma, 32 atoms in the primitive cell, 25.62 Å³ per atom, 5.15 g/cm³", "Neighbours: Ba has 9 S at 3.07 to 3.36 Å. Hg has 4 S (1 at 2.32, 1 at 2.33 and 2 at 3.16 Å, the nearest two 178° apart) [HgS₄, with angles of 66, 90, 91 and 178°; 3 more S at 3.56 to 3.63 Å]. S1 has 1 Hg at 2.32 Å and 4 Ba (2 at 3.14 and 2 at 3.19 Å). S2 has 1 Hg at 2.33 Å and 4 Ba (2 at 3.07 and 2 at 3.12 Å). S3 has 2 S at 2.08 Å (111° apart) and 4 Ba (2 at 3.33 and 2 at 3.36 Å). S4 has 1 S at 2.08 Å, 3 Ba (1 at 3.10, 1 at 3.16 and 1 at 3.22 Å) and 1 Hg at 3.16 Å.", "Formation energy: −1.237 eV per atom, from bcc Ba (space group Im-3m), solid Hg (space group R-3m) and orthorhombic S₈ (space group Fddd).", "Magnetism: no moments survive from a start with parallel spins.", "Band gap (LDA): 1.55 eV, direct, at a point near k = (0, 0, 0.42). Here k is in the reciprocal axes of the conventional cell."]}, "run_times": {"this_calculation": ["The learned potential PET-MAD, first guess at the structure, which DFT may not use (32 atoms): 11 s on 4 vCPUs (AMD EPYC).", "LDA single point (32 atoms, 18 k-points, spin-polarised): 87 s on 4 vCPUs (Intel Xeon).", "LDA single point (32 atoms, 72 k-points): 17 s on 16 vCPUs (Intel Xeon).", "LDA relaxation (32 atoms, 18 k-points, 7 steps): 17 s on 16 vCPUs (Intel Xeon).", "LDA single point with band energies (32 atoms, 18 k-points, bands at 47 k-points): 21 s on 16 vCPUs (AMD EPYC).", "LDA single point with band energies, 2 runs (32 atoms, 18 k-points): 34 s (bands at 4 k-points) and 41 s (bands at 7 k-points) on 4 vCPUs (Intel Xeon).", "Together these used 26 vCPU-minutes."]}}